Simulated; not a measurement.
{"formula": "VTe3", "space_group": "P2_1/c", "property": "band gap and magnetic moments under pressure", "method": {"name": "r²SCAN+rVV10, from cells of slightly less and more volume with the shape and atoms relaxed, at 0 K", "program": "dft", "known_error": "In our tests of r²SCAN on nine mostly stiff crystals without moments, the gap's dE/d ln V was on average 1.0 eV from the measured one and its dE/dP 7 meV per GPa, though a soft crystal's error per GPa can be many times that, and those tests say nothing of a magnet's slopes."}, "notes": ["Its molecules, chains or layers are only weakly bound to one another, so the modulus, and any slope per GPa, is rough.", "The slopes leave out spin–orbit coupling, which can change them.", "The remaining notes are on the crystal's structure and ground state.", "Without a U, the gap in r²SCAN+rVV10 of a compound with moments on an open d shell can be several times too narrow.", "r²SCAN+rVV10 can choose the wrong magnetic order, or give one to a crystal that really has none."], "caution": "Some of these results are doubtful; see the notes after them.", "structure": {"cell": {"a": 7.992, "b": 11.118, "c": 11.647, "beta": 117.95}, "sites": [["V", "4e", 0.0014, 0, 0.1619], ["V", "4e", 0.0151, 0.2424, 0.5051], ["Te", "4e", 0.1938, 0.6197, 0.2289], ["Te", "4e", 0.1977, 0.6206, 0.8966], ["Te", "4e", 0.2485, 0.5897, 0.5797], ["Te", "4e", 0.2756, 0.1692, 0.9341], ["Te", "4e", 0.2757, 0.1715, 0.245], ["Te", "4e", 0.2818, 0.0572, 0.5902]], "relaxed_in": "r²SCAN+rVV10", "starting_structure": "a guess, made by putting other elements into another crystal's structure, and relaxing or resizing it with learned potentials"}, "values": {"gap_slope_with_pressure_meV_per_GPa": null, "gap_slope_with_log_volume_eV": null, "least_direct_gap_slope_with_log_volume_eV": 0.1, "log_moment_slope_with_log_volume": 0.35, "hydrostatic_bulk_modulus_GPa": 27.0}, "ground_state": {"method": "r²SCAN+rVV10", "program": "dft", "energy_above_hull_meV_per_atom": 55, "band_gap_eV": 0.46, "band_gap_with_spin_orbit_eV": 0.44, "magnetic_order": "antiferromagnetic"}, "notes_on_the_results": {"notes": ["With 2% less and more volume (steps of 0.02 in ln V), and the shape and atoms relaxed, in the same magnetic order, the pressure changes by +0.59 and −0.49 GPa, which is a bulk modulus of 27.0 GPa. Each 1% of volume changes a by 0.56%, b by 0.19% and c by 0.12%, and the angles too.", "The r²SCAN+rVV10 gap changes by −17 meV when squeezed and by +4 meV when stretched. Those make no single slope, as the bottom of the conduction bands moves to another k-point when squeezed. The squeezed side alone gives a dE/d ln V of 0.86 eV and the stretched side 0.20, and neither counts as a result.", "The least direct gap changes by −3 meV when squeezed and by +1 meV when stretched, so its dE/d ln V is 0.10 eV and its dE/dP is −3.8 meV per GPa. The two sides differ, so that slope is rough.", "The integral of the spin density's size, which is 0.68 μB per atom, changes by −0.75% when squeezed and by +0.65% when stretched, so d ln m/d ln V is 0.35.", "A slope of under 1 eV in the volume is within the method's error, so even its sign is unsure.", "The remaining notes are on the crystal's structure and ground state.", "In its magnetic order, a distortion shifts atoms by up to 0.01 Å, which is averaged out in the structure that is given."]}, "run_times": {"this_property": ["r²SCAN+rVV10 relaxation in a fixed cell, 11 runs (64 atoms, 32 k-points, spin-polarised): from 2.8 min (3 steps) to 15 min (5 steps) on 16 vCPUs, summing to 80 min.", "r²SCAN+rVV10 single point with band energies, 3 runs (64 atoms, 32 k-points, spin-polarised): from 4.5 min (bands at 21 k-points) to 19 min (bands at 22 k-points) on 16 vCPUs (Intel Xeon), summing to 28 min.", "Together these used 29 vCPU-hours."]}}